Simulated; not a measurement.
{"formula": "ZrPd", "space_group": "Cmcm", "property": "electron–phonon coupling and superconductivity", "method": {"name": "An attempt at harmonic phonons and their coupling to the electrons by linear response in r²SCAN, without spin–orbit coupling", "program": "dft", "known_error": "In our tests, several metals that have been made had an imaginary phonon in PBEsol, and of the 48 that didn't, three had one in r²SCAN."}, "values": {"electron_phonon_coupling_lambda": null, "superconducting_temperature_K": null}, "structure": {"cell": {"a": 3.369, "b": 10.413, "c": 4.338}, "sites": [["Zr", "4c", 0, 0.1408, 0.25], ["Pd", "4c", 0, 0.4109, 0.25]], "relaxed_in": "r²SCAN", "starting_structure": "a calculated one from the Materials Project"}, "ground_state": {"method": "r²SCAN", "program": "dft", "energy_above_hull_meV_per_atom": 0, "magnetic_order": "none"}, "notes_on_the_results": {"notes": ["No value is given. In r²SCAN it has an imaginary harmonic phonon, of 2.5i meV at q = (0.5, 0.5, 0.5) in the reciprocal axes of the cell that is given. The crystal may distort, or be held by its atoms' own motion, or the functional may be wrong. A mode this small can also come from too few k-points. Over the two modes of that frequency, Pd has 59% of the atoms' mean square displacement and Zr 41%. That displacement is 59% along a and 40% along c. Of the mean square motion between Pd and its nearest neighbours (Zr and Pd), 4% is along the bonds and the rest across them. The interpolated phonons have a larger imaginary one, of 3.3i meV at q = (0.46, 0, 0.46) in the reciprocal axes of the cell that is given, which may be a real instability or the interpolation's fault. There were 2 runs, in which the phonons' mesh, the k-points and the Fermi surface's mesh stood for supercells of the following widths. At 13, 39 and 104 Å, some phonons came out imaginary between the calculated wavevectors. At 15, 29 and 116 Å, a calculated phonon was imaginary, at 2.5i meV."]}, "run_times": {"this_property": ["r²SCAN single point (4 atoms, 144 k-points): 3 s on 4 vCPUs (AMD EPYC 9R45).", "r²SCAN relaxation (4 atoms, 480 k-points, 3 steps): 8 s on 4 vCPUs (Intel Xeon 6975P-C).", "r²SCAN relaxation (4 atoms, 3,000 k-points, 3 steps): 7 s on 16 vCPUs (AMD EPYC).", "r²SCAN DFPT electron–phonon coupling with its ground state, Boltzmann resistivity and Eliashberg equations, stopped early after an imaginary phonon, 2 runs (4 atoms, 36-point q-mesh): 9.8 min (288 k-points) and 40 min (972 k-points) on 60 vCPUs (AMD EPYC).", "Together these used 50 vCPU-hours."]}}